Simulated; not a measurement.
{"formula": "Sr2LuCrO6", "space_group": "C2/m", "property": "electric field gradients and quadrupole couplings", "method": {"name": "r²SCAN+U (U = 1 eV on Cr)", "program": "dft", "known_error": "In our tests on 74 crystals, none a known magnet or with a U, 83 quadrupole couplings lay typically 10% from the measured ones, but small ones can be far off, and in four salts with nearly degenerate d orbitals Fe's Mössbauer splittings were mostly 1.6 to 3 times too large."}, "notes": ["The gradients are for atoms at rest. Vzz is the tensor's principal value of largest size. A coupling is the size of eQVzz/h, for the isotope's tabulated quadrupole moment Q (Stone, IAEA, INDC(NDS)-0833, 2021). A site's number counts its element's sites in the structure's order.", "Spin–orbit coupling is left out, which can move the gradients at and beside Lu. In our tests it moved some heavy elements' by next to nothing, and Bi's in Bi₂Se₃ by over half.", "The gradients are those of the magnetic state, whose order, uneven filling of the orbitals or slight distortion can give a site a gradient or an asymmetry that the structure's symmetry forbids. Where it makes a site's atoms differ, the largest is given. An NQR line leaves out the hyperfine field of that order, which would split it.", "The remaining notes are on the crystal's structure and ground state.", "r²SCAN+U can choose the wrong magnetic order, or give one to a crystal that really has none.", "With a U, an order of the d orbitals can distort a crystal far more than it really does."], "caution": "Some of these results are doubtful; see the notes after them.", "values": {"sites": {"Sr": {"Vzz_1e21_V_per_m2": -1.96, "asymmetry": 0.59, "isotope": "87Sr", "quadrupole_coupling_size_MHz": 14.4, "highest_NQR_line_MHz": 2.33}, "Lu": {"Vzz_1e21_V_per_m2": 6.23, "asymmetry": 0.81, "isotope": "175Lu", "quadrupole_coupling_size_MHz": 526, "highest_NQR_line_MHz": 105}, "Cr": {"Vzz_1e21_V_per_m2": 6.79, "asymmetry": 0.57, "isotope": "53Cr", "quadrupole_coupling_size_MHz": 24.6, "highest_NQR_line_MHz": 13.0}, "O1": {"Vzz_1e21_V_per_m2": 2.06, "asymmetry": 0.72, "Vzz_axis": "towards a neighbouring Cr", "isotope": "17O", "quadrupole_coupling_size_MHz": 1.27, "highest_NQR_line_MHz": 0.353}, "O2": {"Vzz_1e21_V_per_m2": 4.01, "asymmetry": 0.62, "Vzz_axis": "towards a neighbouring Cr", "isotope": "17O", "quadrupole_coupling_size_MHz": 2.48, "highest_NQR_line_MHz": 0.699}}}, "structure": {"cell": {"a": 9.684, "b": 5.676, "c": 5.712, "beta": 125.81}, "sites": [["Sr", "4i", 0.2479, 0, 0.7423], ["Lu", "2a", 0, 0, 0], ["Cr", "2d", 0, 0.5, 0.5], ["O", "4i", 0.2732, 0, 0.2144], ["O", "8j", 0.0316, 0.2643, 0.2988]], "relaxed_in": "r²SCAN+U (U = 1 eV on Cr)", "starting_structure": "a calculated one from the Alexandria database"}, "ground_state": {"method": "r²SCAN+U", "program": "dft", "energy_above_hull_meV_per_atom": 92, "magnetic_order": "ferromagnetic"}, "notes_on_the_results": {"notes": ["By Löwdin's projections, O1's p orbital along the axis of Vzz holds 1.59 electrons, and the two across it 1.64 each on average; O2's p orbital along the axis of Vzz holds 1.58 electrons, and the two across it 1.68 each on average. These counts move charge from anions to cations, so they compare only between sites with like neighbours, and to about 0.03 electron. In our tests an imbalance of under 0.2 electron followed the gradient poorly.", "Where the asymmetry is near 1, Vzz's sign and axis say little.", "The remaining notes are on the crystal's structure and ground state.", "The crystal's relaxation began in space group Fm-3m with 10 atoms in the primitive cell, and didn't keep that symmetry.", "The electrons with a U may settle in several states, and this is the lowest that a search found in this cell.", "In our tests on oxides of tetravalent or pentavalent Cr, so narrow a gap in r²SCAN with a U was typically a quarter of HSE06's. So it may be several times too narrow, though the only one that we could set against measurement was too wide."]}, "run_times": {"this_property": ["r²SCAN+U single point with electric field gradients (40 atoms, 128 k-points, spin-polarised): 4.0 min on 16 vCPUs (Intel Xeon).", "r²SCAN+U single point (40 atoms, 128 k-points, spin-polarised): 3.0 min on 16 vCPUs (Intel Xeon).", "Together these used 1.8 vCPU-hours."]}}